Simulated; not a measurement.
{"formula": "Cs4InBr5", "space_group": "I4", "property": "band gap", "method": {"name": "HSE06, without phonons or spin–orbit coupling, but for the values that name the coupling", "program": "dft"}, "notes": ["HSE06's band edges were sought on its k-mesh, at points where the ground state's bands lie at or near their edges, and where its own levels pointed to a narrower gap. So a place that symmetry doesn't fix is usually taken from those bands, and is only rough.", "Coordinates of k are in the reciprocal axes of the conventional cell."], "caution": "The crystal's structure or ground state is in some doubt; see the notes after the results.", "values": {"band_gap_eV": 4.01, "gap_type": "indirect", "valence_top_at": "zone-boundary point k = (0.5, 0.5, 0.5)", "conduction_bottom_at": "near k = (0.01, 0, 0.5)", "least_direct_gap_eV": 4.05, "least_direct_gap_at": "zone-boundary point k = (0.5, 0, 0.5)", "band_gap_with_spin_orbit_eV": 3.97}, "structure": {"cell": {"a": 11.077, "c": 7.186}, "sites": [["Cs", "8c", 0.0944, 0.2937, 0], ["In", "2a", 0, 0, 0.541], ["Br", "2a", 0, 0, 0.143], ["Br", "8c", 0.0928, 0.2864, 0.5009]], "relaxed_in": "r²SCAN+rVV10", "starting_structure": "a calculated one from the Alexandria database"}, "ground_state": {"method": "r²SCAN+rVV10", "program": "dft", "energy_above_hull_meV_per_atom": 56, "band_gap_eV": 3.54, "magnetic_order": "none"}, "notes_on_the_results": {"notes": ["The gap with spin–orbit coupling is HSE06's, less the 0.04 eV that the coupling takes from the gap in r²SCAN on this structure.", "The remaining notes are on the crystal's structure and ground state.", "The crystal's relaxation moved far from the starting structure."], "on_the_method": {"known_error": "In our tests on ten ionic halides to which it gave 4 to 6 eV, HSE06 was 1.1 to 2.6 eV narrower than the measured band gap."}}, "run_times": {"this_property": ["HSE06 single point with band energies (10 atoms, 3×3×3 k-mesh, bands at 5 k-points): 16 s on 16 vCPUs (AMD EPYC).", "r²SCAN single point, 2 runs (10 atoms): 11 s (24 k-points) and 20 s (96 k-points) on 4 vCPUs (Intel Xeon).", "r²SCAN single point with band energies, 3 runs (10 atoms, 24 k-points): from 26 s (bands at 15 k-points) to 52 s (bands at 44 k-points) on 4 vCPUs (Intel Xeon), summing to 1.8 min.", "r²SCAN+SOC single point with band energies (10 atoms, 24 k-points, with a search for the band edges over many further k-points): 25 s on 16 vCPUs (AMD EPYC).", "Together these used 20 vCPU-minutes.", "Of these, the runs added for a study of the band edges with spin–orbit coupling (methods run: r²SCAN, r²SCAN+SOC) used 16 vCPU-minutes.", "A calculation may also rest on runs that weren't added for it."]}}